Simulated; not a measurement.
{"formula": "Bi2Sn2Te5", "space_group": "P-3m1", "property": "one free layer's structure and bands, and the energy to peel it off the crystal", "method": {"name": "r²SCAN+rVV10, with HSE06 for the gap that is marked so", "program": "dft", "known_error": "In our tests its exfoliation energies lay within the wide scatter of measurements for three crystals and 35% under the one measurement for a fourth, the gaps of 11 monolayers were on average a fifth narrower than tunnelling spectra give on a substrate (which itself narrows them), and the ionisation energies of three dichalcogenides were within 0.15 eV of the usual values on a substrate, so that with the narrow gaps their affinities came out 0.4 to 0.6 eV too large, while wide-gap BN's ionisation energy was 1.5 eV too small. Those tests were all without HSE06."}, "notes": ["The layer's other figures leave out spin–orbit coupling.", "The shortest contact between the crystal's layers is Te–Te.", "The layer was relaxed with about 14 Å of vacuum between its images, keeping its symmetry, and wasn't tested for distortions or unstable vibrations. Its cell is converged to about 0.3% by its stress, with any steps made between relaxations in fixed cells.", "The space group and the ground state are the bulk crystal's, as are the sizes of the errors in the later notes, though their warnings about the method hold for the layer too.", "The remaining notes are on the crystal's structure and ground state.", "Without spin–orbit coupling, the gap in r²SCAN+rVV10 of a compound of Pb, Bi or Po can be far wider than the real one, as it is in PbTe and Bi₂Te₃.", "With spin–orbit coupling a gap in r²SCAN+rVV10 is usually too narrow, so it needn't be nearer the real one than the gap without."], "caution": "Some of these results are doubtful; see the notes after them.", "values": {"exfoliation_energy_meV_per_Å2": 18.9, "exfoliation_energy_meV_per_atom": 36, "layer_band_gap_eV": 0.71, "layer_gap_is_direct": null, "layer_least_direct_gap_eV": 0.75, "layer_least_direct_gap_at": "a point 0.1 of the way from Γ to M", "layer_band_gap_hse06_eV": 0.82, "layer_band_gap_with_spin_orbit_eV": 0.09, "layer_ionisation_energy_eV": 4.96, "layer_electron_affinity_eV": 4.25, "layer_magnetic_order": "none", "layer_thickness_between_outermost_nuclei_Å": 14.89, "layer_strain_when_freed_percent": -0.3, "layer_spacing_in_the_crystal_Å": 17.76, "shortest_contact_between_layers_Å": 3.88}, "structure": {"free_layer": {"layer_group_in_its_standard_setting": "p-3m1", "cell": {"a": 4.416, "b": 4.416, "gamma": 120.0}, "columns": ["element", "x", "y", "height_Å"], "atoms": [["Bi", 0.0, 0.0, -5.763], ["Bi", 0.0, 0.0, 5.763], ["Sn", 0.3333, 0.6667, -1.87], ["Sn", 0.6667, 0.3333, 1.87], ["Te", 0.3333, 0.6667, -7.443], ["Te", 0.6667, 0.3333, -3.703], ["Te", 0.0, 0.0, 0.0], ["Te", 0.3333, 0.6667, 3.703], ["Te", 0.6667, 0.3333, 7.443]], "relaxed_in": "r²SCAN+rVV10"}, "bulk_crystal": {"cell": {"a": 4.43, "c": 17.761}, "sites": [["Bi", "2c", 0, 0, 0.323], ["Sn", "2d", "1/3", "2/3", 0.1048], ["Te", "1a", 0, 0, 0], ["Te", "2d", "1/3", "2/3", 0.4179], ["Te", "2d", "1/3", "2/3", 0.7923]], "relaxed_in": "r²SCAN+rVV10", "starting_structure": "a calculated one from the Open Quantum Materials Database"}}, "ground_state": {"method": "r²SCAN+rVV10", "program": "dft", "energy_above_hull_meV_per_atom": 3, "magnetic_order": "none"}, "notes_on_the_results": {"notes": ["The layer's gap comes out indirect, with its valence top at a point 0.1 of the way from Γ to K and its conduction bottom at Γ, but by under 0.1 eV, too little for the method to settle.", "In HSE06, by the DFT code, at the same positions and without spin–orbit coupling, the layer's gap is 0.82 eV, direct or nearly so. The crystal's gap in HSE06 is 0.70 eV.", "In the DFT code's r²SCAN+rVV10, the layer's gap is 0.09 eV with spin–orbit coupling and 0.71 eV without. The gaps alone don't show whether it has inverted the bands."]}, "run_times": {"this_property": ["r²SCAN+rVV10 single point, 6 runs (9 atoms): from 8 s (147 k-points) to 36 s (49 k-points, cell with vacuum) on 4 vCPUs, summing to 1.7 min.", "r²SCAN+rVV10 single point (9 atoms, 147 k-points): 6 s on 16 vCPUs (AMD EPYC).", "r²SCAN+rVV10 single point (9 atoms, 147 k-points): 3 s on one H100 GPU.", "r²SCAN+rVV10 relaxation in a fixed cell, 3 runs (9 atoms, 49 k-points, cell with vacuum): from 9 s (5 steps) to 15 s (4 steps) on 4 vCPUs, summing to 36 s.", "r²SCAN+rVV10 single point with band energies, 4 runs (9 atoms, 49 k-points, cell with vacuum): from 10 s (bands at 38 k-points) to 14 s (bands at 41 k-points) on 16 vCPUs (AMD EPYC), summing to 45 s.", "r²SCAN+rVV10 single point with band energies, 8 runs (9 atoms, 49 k-points, cell with vacuum): from 13 s (bands at 9 k-points) to 18 s (bands at 21 k-points) on 4 vCPUs (AMD EPYC), summing to 2.1 min.", "HSE06 single point with band energies, 2 runs (9 atoms): 23 s (72 k-points, bands at 3 k-points) and 36 s (36 k-points, bands at 5 k-points, cell with vacuum) on 16 vCPUs (AMD EPYC).", "r²SCAN+rVV10+SOC single point with band energies, 2 runs (9 atoms, 36 k-points, cell with vacuum): 16 s (bands at 12 k-points) and 21 s (with a search for the band edges over many further k-points) on 16 vCPUs (AMD EPYC).", "Together these used 57 vCPU-minutes and 3 s of an H100."]}}